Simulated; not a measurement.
{"formula": "RbOsH2Cl8", "space_group": "P-1", "property": "magnetic ordering temperature, exchange couplings and magnons", "method": {"name": "r²SCAN+rVV10 fit to collinear orders' energies, with a classical Monte Carlo", "program": "The DFT code and UppASD 6.0.2", "known_error": "On insulators in our tests, it came within a quarter of the measured ordering temperature for 8 of 17, and was mostly too high."}, "notes": ["The couplings are from the energies of collinear orders, with the relaxed crystal held. 14 runs were made, in cells of up to 24 atoms. The k-meshes have 18 to 24 points.", "The magnons are from linear spin-wave theory without anisotropy.", "The Curie–Weiss temperature is much rougher than an ordering temperature, and can have the wrong sign where couplings compete.", "A coupling's neighbours are the number of such pairs that an atom of its first site has, on average.", "With the same couplings, quantum spins S would have mean-field and Curie–Weiss temperatures (S + 1)/S times as large as these classical ones.", "The values leave out spin–orbit coupling.", "The remaining notes are on the crystal's structure and ground state.", "Without a U, the gap in r²SCAN+rVV10 of a compound with moments on an open d shell can be several times too narrow.", "With spin–orbit coupling a gap in r²SCAN+rVV10 is usually too narrow, so it needn't be nearer the real one than the gap without.", "The magnetic orders were compared without spin–orbit coupling, which is strong on Os, and can change which is lowest.", "r²SCAN+rVV10 can choose the wrong magnetic order, or give one to a crystal that really has none."], "caution": "Some of these results are doubtful; see the notes after them.", "structure": {"cell": {"a": 6.077, "b": 7.825, "c": 6.203, "alpha": 74.03, "beta": 81.41, "gamma": 82.26}, "sites": [["Rb", "1a", 0, 0, 0], ["Os", "1g", 0, 0.5, 0.5], ["H", "2i", 0.3892, 0.2775, 0.1823], ["Cl", "2i", 0.1071, 0.76, 0.5415], ["Cl", "2i", 0.2096, 0.5476, 0.1472], ["Cl", "2i", 0.3044, 0.3418, 0.6658], ["Cl", "2i", 0.4506, 0.1071, 0.2152]], "relaxed_in": "r²SCAN+rVV10", "starting_structure": "a calculated one from the Alexandria database"}, "values": {"neel_temperature_K": 38, "mean_field_temperature_K": 68, "curie_weiss_temperature_K": -72, "model_keeps_the_order": true, "magnon_bandwidth_meV": 12, "fastest_magnon_speed_km_per_s": 8.6, "slowest_magnon_speed_km_per_s": 2.1, "mean_spins_with_what_they_induce_μB": {"Os": 3.0}, "chief_couplings": [{"pair": "Os–Os", "distance_Å": 6.08, "neighbours": 2, "spins": "opposed", "J_meV": -5.11}, {"pair": "Os–Os", "distance_Å": 6.2, "neighbours": 2, "spins": "opposed", "J_meV": -3.73}, {"pair": "Os–Os", "distance_Å": 7.83, "neighbours": 2, "spins": "opposed", "J_meV": -0.21}, {"pair": "Os–Os", "distance_Å": 8.01, "neighbours": 2, "spins": "parallel", "J_meV": -0.24}]}, "ground_state": {"method": "r²SCAN+rVV10", "program": "dft", "energy_above_hull_meV_per_atom": 10, "magnetic_order": "antiferromagnetic"}, "notes_on_the_results": {"notes": ["They are fitted to E = −Σ J e·e over pairs of unit vectors, so a positive J favours parallel spins. There are 6 couplings, out to 9.2 Å, which take in those of longer bonds. Of the couplings, 2 are too small to tell from none, and taken as none. The fit misses the energies by 0.20 meV per spin, where those energies span 18 meV per spin. So large a misfit could hide weak couplings that matter, so the results are rough.", "All of one atom's couplings add up to: Os +17.6 meV. In such a sum each counts as positive where it favours this order. In the model, parallel spins lie 18 meV per spin above this order, with the structure held.", "In the model this order is stable against every small turn, so no spiral, canting or other order lies lower.", "The remaining notes are on the crystal's structure and ground state.", "The crystal's relaxation moved far from the starting structure.", "The crystal's strongest bonds, judged by their lengths, formed layers before its relaxation, and now form a three-dimensional network."]}, "run_times": {"this_property": ["r²SCAN+rVV10 single point, 14 runs (24 atoms, spin-polarised): from 5 s (18 k-points) to 15 s (24 k-points) on 16 vCPUs, summing to 2.2 min.", "UppASD, classical Heisenberg Monte Carlo temperature scan with the model's ground state and spin waves (2 spins and 8 couplings per cell, supercells of some thousands of spins): 18 s on 16 vCPUs (AMD EPYC).", "Together these used 39 vCPU-minutes."]}}